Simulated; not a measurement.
{"formula": "SrPt4P6", "space_group": "C2/c", "property": "vacancy", "of": {"defect": "Pt vacancy", "site": ["Pt", "4a", 0, 0, 0], "charge": 0}, "method": {"name": "r²SCAN supercell, relaxed in a fixed cell", "program": "dft", "known_error": "In 25 pure metals the vacancy's energy was 0.3 eV from the measured one on average and up to 1.1 eV off, and five vacancies other than O's in compounds with a gap were 0.2 to 1.1 eV too low; no alloy or metallic compound was checked, and of magnetic compounds only two oxides, whose O vacancies were 0.3 and 0.9 eV too high."}, "notes": ["It is in a supercell of 88 atoms that repeats every 11.5 Å.", "In the compound the chemical potential of Pt is at most its element's, and wherever it is lower, the vacancy costs less by as much.", "Only the neutral defect was calculated, though in a crystal with a gap a charged one may cost less.", "An element's sites are numbered in the order in which the structure lists them.", "The values leave out spin–orbit coupling."], "values": {"formation_energy_with_its_atom_put_in_its_element_eV": 2.64, "the_same_with_no_atom_moved_eV": 3.86, "element_as": "fcc Pt (space group Fm-3m)", "change_of_net_moment_muB": 0.0}, "structure": {"cell": {"a": 8.299, "b": 8.016, "c": 11.497, "beta": 90.66}, "sites": [["Sr", "4e", 0, 0.0994, 0.25], ["Pt", "4a", 0, 0, 0], ["Pt", "4b", 0, 0.5, 0], ["Pt", "8f", 0.2148, 0.2076, 0.7502], ["P", "8f", 0.1094, 0.4794, 0.6947], ["P", "8f", 0.1376, 0.2461, 0.9488], ["P", "8f", 0.2493, 0.365, 0.447]], "relaxed_in": "r²SCAN", "starting_structure": "a calculated one from the Materials Project"}, "ground_state": {"method": "r²SCAN", "program": "dft", "energy_above_hull_meV_per_atom": 0, "magnetic_order": "none"}, "notes_on_the_results": {"notes": ["Of the sites that DFT relaxed, the cheapest is Pt1.", "Relaxing moves the nearest atoms: 4 P by 0.09 Å outwards on average. The distances that shorten by 0.4 Å or more, to under 3.6 Å, are 2 P–Sr from 3.84 to 3.04 Å, 2 P–Sr from 3.62 to 3.16 Å, 4 P–Sr from 3.74 to 3.23 Å, 2 P–Sr from 4.05 to 3.32 Å and 2 P–Sr from 4.00 to 3.52 Å. Further out, 2 Sr move by 1.0 Å.", "The crystal's gap in r²SCAN is 0.53 eV, and the vacancy leaves 2.0 empty states in it, about 0.2 eV above the valence band (from −0.4 to 0.3 eV in this cell).", "A learned potential (PET-OMat) gave DFT its first guesses, and found no other low minimum by pushing the atoms around this vacancy. From the undistorted crystal, DFT reached the same energy. 17 further starting structures for DFT, on two of the sites, had a new bond or two between the vacancy's anions, or one anion moved into the empty site. Those gave no clearly lower form. Also relaxed: Pt3 from its first guess, 0.28 eV higher (its largest move is Sr's 0.89 Å and its shortest new contact is P–Sr at 2.97 Å); Pt1 from a starting structure with an anion in the empty site, 2.65 eV higher (its largest move is P's 2.47 Å, its shortest new contact is P–P at 2.25 Å and its highest filled level lies about 0.2 eV above the valence band); Pt3 from a starting structure with an anion in the empty site, 2.66 eV higher (its largest move is P's 2.56 Å, its shortest new contact is P–P at 2.22 Å and its highest filled level lies about 0.3 eV above the valence band); Pt3 from a starting structure with an anion in the empty site, 2.79 eV higher; Pt3 from a starting structure with an anion in the empty site, 2.83 eV higher; Pt1 from a starting structure with an anion in the empty site, 2.88 eV higher. A further site was relaxed only with that potential, which puts Pt2 higher, though it can misrank them.", "The remaining notes are on the crystal's structure and ground state.", "At its size, the gap in r²SCAN is typically 20 to 40% too narrow, by our tests, and can be under half the real one."]}, "run_times": {"this_property": ["The learned potential PET-OMat, relaxations of a supercell with a vacancy (87 atoms, 3 defect positions): 63 s on 16 vCPUs (AMD EPYC).", "r²SCAN relaxation in a fixed cell, 23 runs (9 k-points): from 25 s (87 atoms, 5 steps) to 12 min (87 atoms, spin-polarised, 9 steps) on 16 vCPUs, summing to 51 min.", "r²SCAN single point, 45 runs (87 atoms): from 25 s (9 k-points) to 4.6 min (9 k-points, spin-polarised) on 16 vCPUs, summing to 76 min.", "r²SCAN single point (22 atoms, 36 k-points): 30 s on 4 vCPUs (Intel Xeon).", "Together these used 34 vCPU-hours.", "Its runs, timed or not, include those on the perfect crystal, but not any shared ones behind its element's energy."]}}